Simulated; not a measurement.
{"formula": "CdSO4·H2O", "space_group": "P2_1/c", "property": "point defect", "of": {"defect": "interstitial Cd"}, "method": {"name": "r²SCAN supercell at one k-point, searched from several starting structures in PBEsol, relaxed in VASP, given its energies by single points in our DFT code, corrected for its size, and set against HSE06's band edges", "program": "VASP 6.6.1 for the supercells' structures, with our DFT code for their energies, our DFT code for the band edges and the permittivity, and pydefect 0.10.1 for the correction", "known_error": "This sort of defect wasn't checked systematically, but donors' levels deeper than 0.1 eV were 0.4 eV from measured ones on average, and anion vacancies' 0.6 eV; formation energies were 0.5 eV off for Schottky and Frenkel pairs, nearly all in halides, and a like calculation of neutral oxygen vacancies was 0.8 eV off. All those tests but the oxygen vacancies' had VASP's energies for the supercells, and not our DFT code's. The cells weren't relaxed again in our DFT code, which would usually change the energies only slightly. A capture's relaxation and emission peak are more sensitive to that."}, "notes": ["Charges from +2 to −2 were calculated, in a supercell of 108 atoms whose images lie 10.6 Å apart. There, at one mean-value k-point, away from Γ, VASP relaxed 13 defect structures with PBEsol, and then, with r²SCAN, the best at each charge that the defect held. A relaxation stops, often at its first step in the second functional, once it is predicted to gain under 4 meV more in the first or 8 meV in the second, and that gain is counted. One that runs out of steps may have up to 50 meV left. The size correction (after Kumagai and Oba) uses a static permittivity of 6.5 to 7.8 by axis.", "The remaining notes are on the crystal's structure and ground state.", "The gap in r²SCAN is typically 20 to 30% too narrow, by our tests."], "caution": "Some of these results are doubtful; see the notes after them.", "structure": {"cell": {"a": 7.646, "b": 7.438, "c": 8.168, "beta": 122.5}, "sites": [["Cd", "4e", 0.2162, 0.2389, 0.4547], ["H", "4e", 0.2071, 0.5199, 0.6908], ["H", "4e", 0.4267, 0.0696, 0.3003], ["S", "4e", 0.2562, 0.6185, 0.2425], ["O", "4e", 0.1135, 0.7356, 0.6148], ["O", "4e", 0.1328, -0.0001, 0.7885], ["O", "4e", 0.2771, 0.098, 0.235], ["O", "4e", 0.3302, 0.5142, 0.1349], ["O", "4e", 0.4351, 0.6979, 0.4161]], "relaxed_in": "r²SCAN", "starting_structure": "a calculated one from the Materials Project"}, "values": {"host_band_gap_eV": 5.62, "stable_charges": [2, 0, -1, -2], "transition_levels": [{"charges": "+2/0", "above_valence_band_eV": 4.06, "below_conduction_band_eV": 1.56}, {"charges": "0/-1", "above_valence_band_eV": 4.66, "below_conduction_band_eV": 0.96}, {"charges": "-1/-2", "above_valence_band_eV": 4.88, "below_conduction_band_eV": 0.74}], "formation_energy_with_fermi_level_at_valence_band_top_eV": {"+2": -3.98, "+1": 0.46, "0": 4.15, "-1": 8.81, "-2": 13.69}, "formation_energy_with_fermi_level_in_mid_gap_eV": 1.65, "growth_for_these_energies": {"favours_the_defect": "most", "chemical_potentials_from_elements_at_0_K_eV": {"Cd": -0.99}, "in_equilibrium_with": ["H₂ gas at 1000 K and 1 bar", "solid CdSO₄ from the Materials Project", "solid Cd₂(SO₄)(OH)₂ from the Materials Project"]}, "opposite_growth": {"chemical_potentials_from_elements_at_0_K_eV": {"Cd": -2.91}, "in_equilibrium_with": ["O₂ gas at 1000 K and 1 bar", "solid CdSO₄ from the Materials Project", "solid (H₃O)HSO₄ from the Materials Project"], "adds_to_formation_energy_eV": 1.92}, "unpaired_electrons": {"+2": 0, "0": 0, "-1": 1, "-2": 0}, "capture_of_a_carrier": {"charge_before": 0, "captures": "hole", "zero_phonon_line_eV": 3.69, "relaxation_energy_eV": 1.81, "mean_phonon_energy_meV": 51, "huang_rhys_factor": null, "classical_barrier_to_nonradiative_capture_eV": 0.49, "emission_peak_if_radiative_eV": 1.88, "emission_width_at_300_K_eV": 0.82}}, "ground_state": {"method": "r²SCAN", "program": "our DFT code", "energy_above_hull_meV_per_atom": 0, "magnetic_order": "none"}, "notes_on_the_results": {"notes": ["Aligned by the mean electrostatic potential, HSE06's valence-band top lies 0.81 eV below r²SCAN's, and its conduction-band bottom 0.42 eV above r²SCAN's, whose gap is 4.39 eV with the supercell's settings. Unless it is said below, a deep level stays put while those edges move, so its depth changes by that edge's shift.", "The formation energies and levels are from single points in our DFT code with r²SCAN, at the same k-point, on the structures that VASP relaxed: the perfect cell's and the defect's at charges of +2, +1, 0, −1 and −2. The elements' energies are our DFT code's too, as the chemical potentials are. The structures, the spins, the orbitals that decide which states count and the relaxation that follows a capture are VASP's. So are r²SCAN's own gap and band edges above, and the energy by which the perfect crystal traps a carrier, which therefore compares only roughly with the energies here.", "The level (+2/0) takes more than one electron at once (negative U), and there the charge +1 lies 0.38 eV higher.", "At a charge of +2, it has 6 O at 2.23 to 2.29 Å and 2 H at 2.60 Å, and 2 H atoms have moved 1.1 to 1.2 Å away from it. At a charge of 0, it has 4 O at 2.41 to 2.87 Å, 2 H at 2.66 to 2.86 Å and 1 Cd at 2.78 Å, and 2 O atoms have moved 1.0 to 1.4 Å away from it. At a charge of −1, with one unpaired electron and 64% of the atoms' spin on three Cd, it has 6 O at 2.59 to 3.09 Å, 2 Cd at 2.71 to 2.84 Å, 2 H at 2.94 to 3.08 Å and 1 S at 3.00 Å, and 3 O atoms have moved 1.7 to 1.9 Å off their sites. At a charge of −2, it has 2 Cd at 2.60 to 2.69 Å, 4 O at 2.64 to 3.00 Å, 1 H at 2.93 Å and 1 S at 3.07 Å, and 3 O atoms have moved 1.7 to 2.0 Å off their sites.", "From its element at 0 K, whatever else that would form, it costs 0.99 eV less.", "At a charge of 0 the defect can capture a hole from the valence-band top, which frees 3.69 eV. The atoms then move, by 20.7 amu^½ Å in mass-weighted distance, and give 1.81 eV to phonons, so the emission peaks at 1.88 eV. Of that relaxation, 0.47 eV is the correction for the cell's size, mostly for the ions' polarisation beyond it. The motion and its forces are only those within the cell. By the forces that set off that motion, the phonons' mean energy is 51 meV, and so the Huang–Rhys factor is 36. That makes the band 0.71 eV wide at half its height in the cold, and 0.82 eV at 300 K. The two states' parabolas cross 0.49 eV up, which is the classical barrier to capture without light. Any error in HSE06's gap passes into these energies. This capture is at the level (+1/0), 3.69 eV above the valence-band top and 1.94 eV below the conduction-band bottom. That isn't among the levels above, since the state at a charge of +1 misses being stable by 0.38 eV where it comes nearest. In that state, with one unpaired electron and 58% of the atoms' spin on two Cd, it has 4 O at 2.21 to 2.32 Å and 1 Cd at 2.67 Å, and one Cd atom has moved 0.8 Å away from it. Stiff modes rule the phonons' mean energy, and far softer ones the atoms' motion, so that Huang–Rhys factor can't be trusted. The hole is taken from its band's edge, though by this method it first traps itself in this crystal, by 0.85 eV, which would lower the zero-phonon line by as much. In our tests in GaN, this method's emission peaks were 0.15 to 0.9 eV too low.", "At a charge of −2 at least one starting structure didn't settle, or rearranged the whole cell, and is left out. At a charge of −2, besides the usual starting structures, one of the structures began with this Cd in the void that it takes at a charge of 0, and one in another void that was used for the positive charges. In PBEsol and r²SCAN together, no such starting structure gave a clearly lower state that holds its charge. At −2, r²SCAN relaxed more than one structure, and the first was kept unless another lay over 0.05 eV lower, both with and without the size correction.", "H₂ and O₂ are taken as no richer than at 1000 K and 1 bar, and all else is at 0 K. With the Fermi level less than 1.99 eV above the valence-band top its energy is below zero, so it would form until it had pushed the Fermi level back.", "The charge −1 is stable by only 0.11 eV, which is within this method's error, so it may not be stable at all. Each charge's spin was chosen at a k-point that splits degenerate levels, and in PBEsol unless another came close there, so a higher one may be the true one. Only its likeliest places were calculated, so a lower one may have been missed. Only the nearest neighbours are listed, so longer bonds may be left out. HSE06 often makes so wide a gap too narrow, by a few tenths of an eV or, in the widest, by over 2 eV, so levels may lie further from one edge or both than is given, and one just inside the true gap may be missed. The edges' error also passes into the formation energies of charged states, and of those with a shallow or localised carrier."]}, "run_times": {"this_property": ["Our DFT code, r²SCAN single point (36 atoms, 3×3×3 k-mesh): 8 s on 4 vCPUs (AMD EPYC).", "Our DFT code, HSE06 single point (36 atoms, 20 k-points): 95 s on 16 vCPUs (AMD EPYC).", "Our DFT code, r²SCAN single point with band energies (36 atoms, 48 k-points, bands at 4 k-points): 8 s on 16 vCPUs (AMD EPYC).", "Our DFT code, r²SCAN DFPT Γ-point phonons, permittivity and Born charges with their ground state (36 atoms, 3×3×3 k-mesh, further k-points of its own for the field's response): 82 s on 16 vCPUs (AMD EPYC).", "pydefect, finite-size charge corrections, 19 runs: 2 to 4 s each on 4 vCPUs, summing to 43 s.", "Our DFT code, r²SCAN single point, 6 runs (1 k-point): from 20 s (108 atoms) to 2.6 min (109 atoms, spin-polarised, charged cell) on 4 vCPUs (Intel Xeon), summing to 6.3 min.", "Its runs, timed or not, include those on the perfect crystal, and any on an element, but not those behind its hull of competing phases."]}}